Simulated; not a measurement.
{"formula": "HfTiSnC", "space_group": "P-3m1", "property": "orbital make-up of the electronic states", "method": {"name": "r²SCAN, with Löwdin's projections of the states", "program": "our DFT code", "known_error": "In our tests on 61 crystals, our DFT code and VASP agreed within 0.05 eV on a centre and 1 point on a share nine times in ten, but another choice of orbitals often changes a share by 10 to 60% of itself, and typically moves a centre by 0.1 eV, or by 0.3 for an early metal's d and 0.7 for a metal's p."}, "notes": ["Our DFT code projects the states on free atoms' orbitals, made orthogonal by Löwdin's method, and our own script averages over energy, so counts and shares are approximate.", "A shell's centre is the mean energy of the middle 80% of its filled states, over all its element's atoms, and its marks are the means around their 10% and 90% points. Its count includes its share of the bonds, so a formally empty shell has one too.", "Energies are from the Fermi level, and states are counted down to −17 eV. A shell may have gaps between its marks, so its centre is a mean and needn't be a level. Weight in a distant band can pull a mark far out, and the centre too.", "Densities of states are of both spins, and are converged to about 5%, except beside narrow peaks and in dips. Those at the Fermi level are averaged over about 0.1 eV, so beside a steep edge they take in its tail.", "The rest of the states lies in shells that aren't named, such as most elements' outer s, or in no orbital, as between the atoms. Most metals' empty p shells aren't projected on, so their neighbours' counts and shares take in part of that weight.", "These states are calculated without spin–orbit coupling, which would split Hf 5d and Sn 5p."], "structure": {"cell": {"a": 3.249, "c": 14.115}, "sites": [["Hf", "2d", "1/3", "2/3", 0.0888], ["Ti", "2d", "1/3", "2/3", 0.423], ["Sn", "2d", "1/3", "2/3", 0.7392], ["C", "1a", 0, 0, 0], ["C", "1b", 0, 0, 0.5]], "relaxed_in": "r²SCAN", "starting_structure": "a calculated one from the Open Quantum Materials Database"}, "values": {"filled_shells": {"Hf 5d": {"electrons_per_atom": 3.0, "centre_eV": null, "lower_mark_eV": null, "upper_mark_eV": -0.7}, "Ti 3d": {"electrons_per_atom": 2.8, "centre_eV": -2.48, "lower_mark_eV": -6.4, "upper_mark_eV": -0.5}, "Sn 5s": {"electrons_per_atom": 1.4, "centre_eV": -7.8, "lower_mark_eV": -10.5, "upper_mark_eV": -3.5}, "Sn 5p": {"electrons_per_atom": 2.8, "centre_eV": -3.46, "lower_mark_eV": null, "upper_mark_eV": -1.5}, "C 2p": {"electrons_per_atom": 3.3, "centre_eV": -3.77, "lower_mark_eV": -5.3, "upper_mark_eV": -2.7}}, "states_at_the_fermi_level_per_eV_per_atom": 0.47, "mean_states_per_eV_per_atom_in_ranges_from_the_fermi_level": {"−1.5 to 0 eV": 0.34, "−0.3 to 0 eV": 0.37, "0 to 0.3 eV": 0.47, "0 to 1.5 eV": 0.6}, "shares_at_the_fermi_level_percent": {"Ti 3d": 40, "Hf 5d": 38, "Sn 5p": 11, "C 2p": 3, "Sn 5s": 1, "the rest": 6}, "states_at_the_fermi_level_per_eV_per_atom_of_its_element": {"Hf 5d": 0.72, "Ti 3d": 0.76, "Sn 5s": 0.022, "Sn 5p": 0.21, "C 2p": 0.053}}, "ground_state": {"method": "r²SCAN", "program": "our DFT code", "energy_above_hull_meV_per_atom": 20, "magnetic_order": "none"}, "notes_on_the_results": {"notes": ["Part of Hf 5d lies far down, among the s bands, which pull its lower mark down to −8.7 eV, and can pull its centre too, which comes out at −3.31 eV, so neither is given as a value.", "Part of Sn 5p lies far down, among the s bands, which pull its lower mark down to −7.9 eV, so that isn't given as a value.", "Within 1.5 eV of the Fermi level the density of states, per eV and atom and averaged over about 0.1 eV, is highest (0.88) at +1.20 eV. Within 1.5 eV of the Fermi level it is lowest (0.27) at −0.85 eV."]}, "run_times": {"this_property": ["Our DFT code, r²SCAN single point with density of states (8 atoms, 507 k-points, 2,645-point k-mesh for the density of states): 20 s on 16 vCPUs (Intel Xeon)."]}}